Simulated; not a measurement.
{"formula": "BaP", "space_group": "C2/m", "property": "effective masses", "method": {"name": "r²SCAN+rVV10 without spin–orbit coupling or phonons, as the bare bands' conductivity masses, averaged over each edge's carriers at 300 K", "program": "The DFT code and BoltzTraP2 26.3.1", "known_error": "Our tests don't cover masses that fail their checks, or that are from a gap under 0.1 eV."}, "caution": "Some of these results are doubtful; see the notes after them.", "structure": {"cell": {"a": 11.118, "b": 4.471, "c": 4.966, "beta": 98.43}, "sites": [["Ba", "4i", 0.1281, 0, 0.227], ["P", "4i", 0.4173, 0, 0.3396]], "relaxed_in": "r²SCAN+rVV10", "starting_structure": "a calculated one from the Alexandria database"}, "values": {"electron_mass_mₑ": null, "hole_mass_mₑ": null}, "ground_state": {"method": "r²SCAN+rVV10", "program": "dft", "energy_above_hull_meV_per_atom": 32, "magnetic_order": "none"}, "notes_on_the_results": {"notes": ["Carrier masses, by BoltzTraP2 on the DFT code's bands in r²SCAN+rVV10 without spin–orbit coupling, whose gap is 0.08 eV. They are averaged over the carriers in all of a band edge's valleys at 300 K, with one relaxation time. Below, k is in the reciprocal axes of the conventional cell. The figures in these notes are only a guide, and aren't given as values.", "Electrons, whose edge lies at the zone-boundary point k = (1, 0, 0): 0.48 mₑ along b, 0.51 at 18° from [10−1] and 2.72 at 24° from [101], with a harmonic mean of 0.68. Their density-of-states mass, with all bands and valleys, is 1.04 mₑ. At the edge's own wavevector, the next band lies 0.86 eV higher. Among the states within 0.1 eV of the edge, that vertical distance falls to about 0.67 eV.", "Holes, whose edge lies at the zone-boundary point k = (1, 0, 0): 0.15 mₑ along b, 0.42 at 25° from c and 1.30 at 8° from [101], with a harmonic mean of 0.31. Their density-of-states mass, with all bands and valleys, is 0.42 mₑ. At the edge's own wavevector, the next band lies 1.29 eV lower. Among the states within 0.1 eV of the edge, that vertical distance falls to about 0.97 eV.", "With a gap under 0.1 eV the masses are unsure, since a slight error in the levels could close it, or change a light mass greatly.", "The remaining notes are on the crystal's structure and ground state.", "Another structure of this formula, one built by analogy with a form of SrP, in space group P-62m, lies 29 meV per atom below the crystal.", "In r²SCAN+rVV10, a gap as narrow as this crystal's is often half the real one, or less."]}, "run_times": {"this_property": ["r²SCAN+rVV10 single point with band energies, 3 runs (4 atoms, 192 k-points): from 5 s (bands at 1 k-point) to 9 s (bands at 259 k-points) on 4 vCPUs (AMD EPYC), summing to 23 s.", "r²SCAN+rVV10 single point with band energies, 3 runs (4 atoms, 192 k-points): from 5 s to 8 s (both of those: bands at 320 k-points) on 16 vCPUs (AMD EPYC), summing to 19 s.", "BoltzTraP2, band interpolation and Boltzmann transport (4 atoms, 2 bands, 639 irreducible k-points): 9 s on 4 vCPUs (AMD EPYC).", "Together these used 7.2 vCPU-minutes."]}}